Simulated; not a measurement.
{"formula": "La2Ni4Sb3As", "space_group": "P-4m2", "property": "band gap", "method": {"name": "HSE06, without phonons or spin–orbit coupling, but for the values that name the coupling", "program": "dft", "known_error": "In our tests HSE06 closed several narrow gaps, of up to 0.3 eV, and an optical one of 0.75 eV. A zero can also be false where the real crystal has a lower symmetry."}, "values": {"band_gap_eV": 0.0, "band_gap_with_spin_orbit_eV": 0.0}, "structure": {"cell": {"a": 4.451, "c": 9.843}, "sites": [["La", "2g", 0, 0.5, 0.249], ["Ni", "1a", 0, 0, 0], ["Ni", "1b", 0.5, 0.5, 0], ["Ni", "2g", 0, 0.5, 0.6119], ["Sb", "1c", 0.5, 0.5, 0.5], ["Sb", "2g", 0, 0.5, 0.8713], ["As", "1d", 0, 0, 0.5]], "relaxed_in": "r²SCAN", "starting_structure": "a calculated one from the Alexandria database"}, "ground_state": {"method": "r²SCAN", "program": "dft", "energy_above_hull_meV_per_atom": 18, "band_gap_eV": 0.0, "band_gap_with_spin_orbit_eV": 0.0, "magnetic_order": "none"}, "notes_on_the_results": {"notes": ["When HSE06 is made self-consistent with spin–orbit coupling, there is still no gap."]}, "run_times": {"this_property": ["HSE06 single point with band energies (10 atoms, 72 k-points, bands at 7 k-points): 39 s on 16 vCPUs (AMD EPYC).", "r²SCAN+SOC single point with band energies (10 atoms, 144 k-points, with a search for the band edges over many further k-points): 26 s on 16 vCPUs (AMD EPYC).", "HSE06+SOC single point with band energies (10 atoms, 72 k-points, bands at 1 k-point): 2.1 min on 32 vCPUs (AMD EPYC).", "Together these used 86 vCPU-minutes."]}}